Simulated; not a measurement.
{"material": "AlN with Be on 25% of the cation sites and Hf on 25% of the cation sites, stress-free", "series": ["AlN with 12 X on cation sites and 12 Hf on cation sites, in a cell of 48 formula units, stress-free: the element X changes", "AlN with 12 Be on cation sites and 12 X on cation sites, in a cell of 48 formula units, stress-free: the element X changes", "AlN with n Be on cation sites and n Hf on cation sites, in a cell of 48 formula units, stress-free: the number n changes"], "method": "Plane-wave PAW DFT in our DFT code, with static nuclei, in a neutral periodic cell of 48 formula units, Al24Be12Hf12N48. Structures were searched with the learned potential PET-MAD, which also proposed the steps, and relaxed on r²SCAN+rVV10's forces at the k-point (¼, ¼, ¼). Values in r²SCAN, PBEsol and LDA are each relaxed again in that functional, on its own lattice, and HSE06's are single points on the r²SCAN+rVV10 structures. Energies, gaps and charges are taken on four k-points that include Γ, after a search for lower electronic states, which also tries spin in the main method, and in the others if the gap is narrow. A gap is between the last filled and the first empty level there, a defect's included. The smooth cutoff is centred at 570 eV, or 510 eV in HSE06. The cell's size and c/a are free, and it keeps its hexagonal shape. The cations are in one fixed quasi-random arrangement. Coordinations are Hoppe's effective ones, with their weighted bond lengths. The dopants' and vacancies' sites aren't searched again in the reversed state, so it can differ in energy. Uniform reversal is a climbing elastic band on which the columns of atoms along c are held in step. The atoms are otherwise free. A barrier is its top over the starting state. That top wasn't tested for a second unstable direction, so a lower way may lie beside it. The polarisation is half the charge that a reversal moves along c, by Berry phases. Those phases, and the images' and the reversed state's energies, are at (¼, ¼, ¼). The steepest slope is the field along c at which the band's own path would run downhill throughout. Nothing is relaxed in a field, so it only estimates the intrinsic coercive field. Real films switch by nuclei and moving walls, at lower fields. The free path holds no atoms, and its barrier depends on the cell's size. It was searched with PET-MAD, on which its way between the saddles rests. The other methods have only the saddle that is highest in the main one.", "known_errors": ["The checks against measurements give mean differences, for r²SCAN+rVV10 unless another method is named. Our marks were set beforehand. A value's is in brackets, and changes between compositions or stresses have to be within 50% of their size, with 80% going the right way.", "The polarisation, against the remanent one of AlScN, AlBN, AlYN, AlGdN, GaScN and ZnMgO films: 7% off on 15 values (mark 10%); the changes are 37% off; 6 of 6 go the right way. This met our marks.", "The steepest slope of a uniform reversal's energy against its polarisation, in stress-free cells, against alloy films' coercive fields: 4.0 times as large on 9 values (mark 50%). This missed our marks. In clamped AlScN it's 6 times. Films switch by nuclei and moving walls.", "That slope's relative changes, against those of coercive fields: the changes are 39% off; 12 of 14 go the right way. This met our marks.", "Barriers have no measured values. Other dopants weren't checked, nor the effects of vacancies.", "VASP's r²SCAN+rVV10 differs by 1% on 6 barriers (of 228 meV per formula unit on average).", "In undoped crystals, on 24 barriers (of 409 meV per formula unit on average), the differences from the RPA are 3% for r²SCAN+rVV10, 4% for r²SCAN, 8% for PBEsol, 4% for LDA and 2% for HSE06.", "The free path is searched twice, the second time harder, and the lower sound one is kept. ", "Our DFT code warns that the Berry phases' mesh is coarse, but 2×2×4 k-points changed 7 polarisations by 0.2% at most.", "Another quasi-random arrangement of the dopants changed 12 uniform barriers by 4% on average, and 19 meV per formula unit at most."], "starting_state": {"r²SCAN+rVV10": {"a_A": 3.213, "c_A": 4.825, "c_over_a": 1.502, "mean_u": 0.4007, "least_and_most_buckling_of_a_column_A": [-0.06, 0.72], "volume_per_cation_site_A3": 21.57, "by_element": {"Al": {"coordination": 3.9, "bond_A": 1.894, "bader_charge_e": 2.5}, "Be": {"coordination": 3.3, "bond_A": 1.757, "bader_charge_e": 1.73}, "Hf": {"coordination": 4.2, "bond_A": 2.065, "bader_charge_e": 2.35}, "N": {"coordination": 3.6, "bond_A": 1.891, "bader_charge_e": -2.27}}}, "gap_eV": {"r²SCAN+rVV10": 2.71, "HSE06": 3.48}}, "uniform_reversal": {"by the layered hexagonal structure": {"motion": "Each buckled layer flattens, and buckles the other way.", "barrier_meV_per_formula_unit": {"r²SCAN+rVV10": 142.5, "r²SCAN": 148.9, "HSE06": 142.4}, "polarisation_uC_per_cm2": {"r²SCAN+rVV10": 105.5, "r²SCAN": 106.0}, "steepest_slope_as_a_field_there_and_back_MV_per_cm": {"r²SCAN+rVV10": [16.5, 14.3], "r²SCAN": [17.2, 15.2]}, "reversed_state's_energy_meV_per_formula_unit": {"r²SCAN+rVV10": 10.9, "r²SCAN": 10.9}, "r²SCAN+rVV10": {"anions'_mean_travel_against_the_cations_A": 0.98, "effective_charge_of_an_anion_over_that_travel_e": -2.9, "images": {"charge_switched_uC_per_cm2": [0.0, 6.9, 17.0, 31.7, 52.4, 78.3, 106.3, 133.1, 158.0, 178.3, 193.1, 203.5, 211.0], "energy_meV_per_formula_unit": [0.0, 7.3, 28.4, 60.3, 98.3, 130.3, 142.5, 130.8, 99.8, 64.4, 36.0, 17.3, 10.9], "largest_force_left_eV_per_A": 0.06}}, "top": {"r²SCAN+rVV10": {"a_A": 3.328, "c_A": 4.371, "c_over_a": 1.313, "mean_u": 0.5031, "least_and_most_buckling_of_a_column_A": [-0.23, 0.03], "volume_per_cation_site_A3": 20.96, "by_element": {"Al": {"coordination": 4.2, "bond_A": 1.938, "bader_charge_e": 2.51}, "Be": {"coordination": 2.9, "bond_A": 1.752, "bader_charge_e": 1.74}, "Hf": {"coordination": 4.6, "bond_A": 2.079, "bader_charge_e": 2.34}, "N": {"coordination": 3.9, "bond_A": 1.924, "bader_charge_e": -2.28}}}, "gap_eV": {"r²SCAN+rVV10": 0.95, "HSE06": 1.63}}}}, "lowest_free_path_found": {"search": "PET-MAD relaxed 10 paths, towards 1 reversed state. The one that was kept, by its r²SCAN+rVV10 top, began as the route by the layered hexagonal structure, taken by single columns. It has 16 high summits in PET-MAD, of which r²SCAN+rVV10 refined 1.", "barrier_meV_per_formula_unit": {"r²SCAN+rVV10": 51.6, "r²SCAN": 49.8, "HSE06": 48.1}, "r²SCAN+rVV10": {"barrier_eV_per_cell": 2.48, "barrier_over_the_lowest_uniform_one": 0.36, "columns_at_the_top": {"under a fifth of the way": 8, "on their way": 2, "over four fifths of the way": 14}}, "top": {"r²SCAN+rVV10": {"a_A": 3.224, "c_A": 4.829, "c_over_a": 1.498, "mean_u": 0.5258, "least_and_most_buckling_of_a_column_A": [-0.76, 0.63], "volume_per_cation_site_A3": 21.73, "by_element": {"Al": {"coordination": 3.9, "bond_A": 1.889, "bader_charge_e": 2.5}, "Be": {"coordination": 3.4, "bond_A": 1.759, "bader_charge_e": 1.73}, "Hf": {"coordination": 4.3, "bond_A": 2.067, "bader_charge_e": 2.35}, "N": {"coordination": 3.6, "bond_A": 1.89, "bader_charge_e": -2.27}}}, "gap_eV": {"r²SCAN+rVV10": 2.42, "HSE06": 3.19}}}, "changes": {"from": "AlN, stress-free", "the barrier to uniform reversal by the layered hexagonal structure, in meV per formula unit": {"r²SCAN+rVV10": -83.7, "r²SCAN": -85.9, "HSE06": -81.2, "methods_agree_on_the_sign": "yes among these, but the wurtzite phase isn't kept in PBEsol and LDA"}, "the barrier on the lowest free path found, in meV per formula unit": {"r²SCAN+rVV10": -43.4, "r²SCAN": -41.6, "HSE06": -43.9, "methods_agree_on_the_sign": "yes among these, but the wurtzite phase isn't kept in PBEsol and LDA"}, "the polarisation that reverses by the layered hexagonal structure, in μC/cm²": {"r²SCAN+rVV10": -29.5, "r²SCAN": -28.7, "methods_agree_on_the_sign": "yes among these, but the wurtzite phase isn't kept in PBEsol and LDA"}}, "r²SCAN+rVV10_structure_at_the_top_by_the_layered_hexagonal_structure": {"cell_A": [[9.984, 0.0, 0.0], [0.0, 11.528, 0.0], [0.0, 0.0, 8.742]], "fractional_positions": {"Al": "0.0106 0.0075 0.9968; 0.1648 0.2464 0.9815; 0.0000 0.0090 0.4588; 0.1633 0.2433 0.4722; 0.0111 0.1656 0.7271; 0.1720 0.4020 0.7303; 0.0030 0.6650 0.2330; 0.0009 0.4922 0.4829; 0.9966 0.6562 0.7176; 0.3215 0.1598 0.2360; 0.4886 0.4083 0.2163; 0.4960 0.2445 0.4831; 0.4849 0.9321 0.2088; 0.4926 0.9438 0.7396; 0.8371 0.2377 0.9581; 0.6651 0.9993 0.4803; 0.8387 0.2425 0.4949; 0.6645 0.1691 0.7200; 0.8281 0.4107 0.7262; 0.6591 0.4943 0.9578; 0.8424 0.9178 0.2235; 0.6647 0.4913 0.4938; 0.8393 0.7503 0.4768; 0.6783 0.6611 0.7242", "Be": "0.0116 0.1674 0.2264; 0.1742 0.3978 0.2259; 0.1776 0.9564 0.2630; 0.1739 0.9709 0.6831; 0.3003 0.0217 0.9356; 0.3391 0.0211 0.5085; 0.3178 0.1669 0.7134; 0.5003 0.4132 0.7311; 0.3400 0.4839 0.9306; 0.3072 0.6374 0.7327; 0.6697 0.9982 0.9718; 0.8393 0.7535 0.9740", "Hf": "0.0094 0.4983 0.9742; 0.1630 0.7675 0.9612; 0.1670 0.7623 0.4867; 0.4876 0.2443 0.9587; 0.5075 0.7594 0.9561; 0.3290 0.6505 0.2085; 0.3345 0.4850 0.4878; 0.5038 0.7648 0.4883; 0.6703 0.1564 0.2251; 0.8362 0.4044 0.2313; 0.6776 0.6648 0.2201; 0.8413 0.9192 0.7384", "N": "0.0088 0.0097 0.2308; 0.1561 0.2517 0.2276; 0.9989 0.1674 0.4948; 0.1535 0.4060 0.4995; 0.0134 0.0035 0.7239; 0.1750 0.2429 0.7264; 0.0006 0.1681 0.9594; 0.1850 0.4126 0.9568; 0.0117 0.4977 0.2276; 0.1620 0.7469 0.2266; 0.9961 0.6563 0.4752; 0.1703 0.9376 0.4847; 0.9929 0.4929 0.7269; 0.1698 0.7178 0.7219; 0.9832 0.6753 0.9764; 0.1712 0.9341 0.9634; 0.3249 0.0010 0.2245; 0.4933 0.2456 0.2249; 0.3318 0.1703 0.4651; 0.5130 0.4054 0.4639; 0.3283 0.0195 0.7213; 0.5016 0.2570 0.7215; 0.3183 0.1605 0.9836; 0.4914 0.4251 0.9850; 0.3183 0.4773 0.2420; 0.5033 0.7599 0.2198; 0.3388 0.6646 0.4746; 0.4895 0.9368 0.4825; 0.3432 0.4947 0.7294; 0.5234 0.7610 0.7231; 0.3356 0.6582 0.9750; 0.5140 0.9337 0.9671; 0.6659 0.9831 0.2421; 0.8545 0.2331 0.2269; 0.6693 0.1680 0.4773; 0.8322 0.4115 0.4815; 0.6638 0.0088 0.7107; 0.8311 0.2486 0.7260; 0.6750 0.1528 0.9719; 0.8246 0.4059 0.9741; 0.6558 0.4896 0.2238; 0.8491 0.7535 0.2444; 0.6764 0.6574 0.4773; 0.8371 0.9166 0.4720; 0.6619 0.4949 0.7276; 0.8395 0.7398 0.7091; 0.6864 0.6629 0.9720; 0.8350 0.9126 0.9834"}}, "notes_on_the_results": {"doubts": ["In PBEsol, the wurtzite phase had 1 of its 24 columns turn over. It ended with a mean buckling of 0.46 Å, 0 columns flat, and its atoms 0.17 Å rms sideways from their sites.", "In LDA, the wurtzite phase had 1 of its 24 columns turn over. It ended with a mean buckling of 0.45 Å, 0 columns flat, and its atoms 0.17 Å rms sideways from their sites."]}, "run_times": ["one route's r²SCAN+rVV10 relaxations and elastic bands in our DFT code, with starts and steps from PET-MAD (96 atoms): 1,267 s on 8 vCPUs (AMD EPYC 9755).", "a search for paths with PET-MAD, and its r²SCAN+rVV10 saddles in our DFT code, 2 runs (96 atoms): 2,174 to 4,774 s each on 16 vCPUs (Intel Xeon 6975P-C).", "r²SCAN+rVV10 single points in our DFT code, with a search for lower electronic states and Bader charges (96 atoms): 894 s on 8 vCPUs (AMD EPYC 9755).", "the phases, bands and saddle relaxed again in r²SCAN, in our DFT code, with steps from PET-MAD (96 atoms): 901 s on 8 vCPUs (AMD EPYC 9755).", "r²SCAN single points in our DFT code, with a search for lower electronic states (96 atoms): 409 s on 8 vCPUs (AMD EPYC 9755).", "the phases, bands and saddle relaxed again in PBEsol, in our DFT code, with steps from PET-MAD (96 atoms): 218 s on 8 vCPUs (AMD EPYC 9755).", "PBEsol single points in our DFT code, with a search for lower electronic states (96 atoms): 216 s on 8 vCPUs (AMD EPYC 9755).", "the phases, bands and saddle relaxed again in LDA, in our DFT code, with steps from PET-MAD (96 atoms): 158 s on 8 vCPUs (AMD EPYC 9755).", "LDA single points in our DFT code, with a search for lower electronic states (96 atoms): 140 s on 8 vCPUs (AMD EPYC 9755).", "HSE06 single points in our DFT code, with a search for lower electronic states (96 atoms): 72 s on one H100.", "r²SCAN+rVV10 single points in our DFT code, with a search for lower electronic states and Berry phases (96 atoms): 549 s on 8 vCPUs (AMD EPYC 9755).", "r²SCAN single points in our DFT code, with a search for lower electronic states and Berry phases (96 atoms): 658 s on 8 vCPUs (Intel Xeon 6975P-C)."]}